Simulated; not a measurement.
{"formula": "Ni3Pt", "space_group": "Imm2", "property": "band gap", "method": {"name": "HSE06, without phonons or spin–orbit coupling", "program": "dft", "known_error": "In our tests HSE06 closed several narrow gaps, of up to 0.3 eV, and an optical one of 0.75 eV. A zero can also be false where the real crystal has a lower symmetry."}, "notes": ["The remaining notes are on the crystal's structure and ground state.", "r²SCAN can give a metal moments that are too large, or that the real one lacks, and can choose the wrong order."], "values": {"band_gap_eV": 0.0}, "structure": {"cell": {"a": 2.629, "b": 8.329, "c": 4.389}, "sites": [["Ni", "2a", 0, 0, 0], ["Ni", "4d", 0, 0.2542, 0.341], ["Pt", "2b", 0, 0.5, 0.9959]], "relaxed_in": "r²SCAN", "starting_structure": "a calculated one from the Alexandria database"}, "ground_state": {"method": "r²SCAN", "program": "dft", "energy_above_hull_meV_per_atom": 74, "band_gap_eV": 0.0, "band_gap_with_spin_orbit_eV": 0.0, "magnetic_order": "ferromagnetic"}, "notes_on_the_results": {"notes": ["Neither spin has a gap at the Fermi level in HSE06.", "The remaining notes are on the crystal's structure and ground state.", "The crystal lies 74 meV per atom above another structure of this formula, one from the Materials Project in space group Pm-3m."]}, "run_times": {"this_property": ["HSE06 single point with band energies (4 atoms, 360 k-points, bands at 12 k-points, spin-polarised): 6.2 min on 16 vCPUs (AMD EPYC).", "HSE06 single point (4 atoms, 360 k-points, spin-polarised): 5.6 min on 16 vCPUs (AMD EPYC).", "Together these used 3.2 vCPU-hours."]}}